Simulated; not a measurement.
{"formula": "CaNb2O6", "space_group": "Pbcn", "property": "the band gap in LAK, TASK, mTASK or HLE17, semilocal stand-ins for a hybrid", "method": {"name": "a meta-GGA made for gaps, starting from the crystal as relaxed in r²SCAN", "program": "VASP 6.6.1", "settings": {"functional": "mTASK"}, "run_in": "mTASK", "in_general": "Each meta-GGA is self-consistent on the ground state's structure and magnetic order, without spin–orbit coupling. Against measured gaps, our mean signed errors for s–p semiconductors and for insulators over 4.5 eV were: TASK +0.1 and −0.5 eV, mTASK +0.4 and +0.5, LAK −0.2 and −2.4, HLE17 −0.3 and −1.7, and r²SCAN −0.6 and −2.5. All were low for oxides with empty d shells, and TASK averaged −0.7 in oxides and fluorides. VASP gives the levels, and our own scripts find the band edges. Any check in GPAW calls Libxc through a wrapper of our own for LAK and HLE17, and makes some of its PAW files afresh."}, "values": {"band_gap_in_mTASK_in_eV": 4.92, "excess_of_the_least_direct_gap_over_the_band_gap_in_mTASK_in_eV": 0.09}, "structure": {"cell": {"a": 15.001, "b": 5.784, "c": 5.218}, "sites": [["Ca", "4c", 0, 0.2221, 0.25], ["Nb", "8d", 0.1651, 0.3138, 0.7009], ["O", "8d", 0.0884, 0.0986, 0.5954], ["O", "8d", 0.0997, 0.4304, 0.9916], ["O", "8d", 0.243, 0.3599, 0.3766]], "relaxed_in": "r²SCAN", "starting_structure": "a measured one from the Crystallography Open Database"}, "notes_on_the_results": {"notes": ["Band gap in mTASK, by VASP, on the structure that r²SCAN gave: 4.92 eV, indirect, from a point near k = (0, 0, 0.33) to Γ. The least direct gap is 5.02 eV, at Γ. Here k is in the reciprocal axes of the conventional cell.", "Band gap in r²SCAN itself, by our DFT code in the ground state: 4.22 eV, indirect, from a point near k = (0, 0, 0.32) to Γ."]}, "run_times": {"this_calculation": ["VASP, mTASK ground state and band-edge search (36 atoms, 24 k-points): 18 min on 16 vCPUs (AMD EPYC)."]}}